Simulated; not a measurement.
{"series": "Binding of L, with a charge of −4, to give Mg(II) with 1 × L, at a net charge of −2", "what_changes": "the ligand L", "about": "These values are gathered from the members' own records, and the series may have further members that aren't given here. A pair of members is compared in the methods that have both. The methods disagree on it if two put it in opposite orders, each by more than any stated margin, and it's otherwise too close to tell if one is within that margin. Signs are counted likewise. A percentage is null where the mean size is within the margin. Agreement between methods doesn't show that they're right.", "quantities": [{"quantity": "log₁₀ K of binding, with 12 outer waters", "methods_and_checks": ["Single points in def2-TZVPD and SMD water, with any CCSD(T) in a local approximation (DLPNO) and near its basis limit, on B3LYP-D4's structures and vibrations of the lowest forms that a learned potential proposed, at 25 °C. Any CCSD(T) has ωB97M-V's outer waters. All methods share their arrangements, which scatter by about 6 kJ/mol a solute, so small differences between members may be chance. Against 553 binding constants that were measured, or follow from measured constants, ωB97M-V's values with 12 outer waters were 2.5 powers of ten off on average (50% of their mean size), with a mean error of +1.8. The other methods' average misses were: PBE0-D3(BJ) 3.3, r²SCAN-D4 2.9, CCSD(T) 2.5 (on 131). Between like-charged cases that differ only in the ion or the ligand, the 2741 changes were off by 67% of their measured mean size, and 92% of the 1754 of a power of ten or more had the right sign. Within one oxidation state, the 2708 changes were off by 67% of their measured mean size, and 92% of the 1736 of a power of ten or more had the right sign. The check of ωB97M-V, whose marks were 2 powers of ten, 50% and 85%, was missed."], "members": [{"member": "1-hydroxyethane-1,1-diphosphonate, as C₂H₄O₇P₂⁴⁻", "note": "[Mg(H₂O)₆]²⁺ + C₂H₄O₇P₂⁴⁻ ⇌ [Mg(C₂H₄O₇P₂)(H₂O)₄]²⁻ + 2 H₂O.", "ωB97M-V": 10.4, "PBE0-D3(BJ)": 12.6, "r²SCAN-D4": 11.1}, {"member": "ethylenediaminetetraacetate, as C₁₀H₁₂N₂O₈⁴⁻", "note": "[Mg(H₂O)₆]²⁺ + C₁₀H₁₂N₂O₈⁴⁻ ⇌ [Mg(C₁₀H₁₂N₂O₈)(H₂O)]²⁻ + 5 H₂O.", "ωB97M-V": 26.0, "PBE0-D3(BJ)": 27.1, "r²SCAN-D4": 26.5}], "agreement": {"margin": 0.5, "all methods": {"on_each_member's_sign": {"agree": 2, "disagree": 0}, "on_each_pair's_order": {"agree": 1, "disagree": 0}}, "PBE0-D3(BJ) against ωB97M-V": {"on_each_member's_sign": {"agree": 2, "disagree": 0}, "on_each_pair's_order": {"agree": 1, "disagree": 0}, "mean_difference": 1.65, "mean_absolute_difference_as_percent_of_the_mean_size": 9.1, "mean_absolute_difference_in_changes_between_members_as_percent_of_their_mean_size": 7.1}, "r²SCAN-D4 against ωB97M-V": {"on_each_member's_sign": {"agree": 2, "disagree": 0}, "on_each_pair's_order": {"agree": 1, "disagree": 0}, "mean_difference": 0.6, "mean_absolute_difference_as_percent_of_the_mean_size": 3.3, "mean_absolute_difference_in_changes_between_members_as_percent_of_their_mean_size": 1.3}}}, {"quantity": "log₁₀ K of binding, with no outer waters", "methods_and_checks": ["Single points in def2-TZVPD and SMD water, with any CCSD(T) in a local approximation (DLPNO) and near its basis limit, on B3LYP-D4's structures and vibrations of the lowest forms that a learned potential proposed, at 25 °C. Each species' form was chosen by ωB97M-V, allowing for outer waters, and so needn't be its lowest without them, or in another method. Against 553 binding constants that were measured, or follow from measured constants, ωB97M-V's values with no outer waters were 9.3 powers of ten off on average (185% of their mean size), with a mean error of +9.3. The other methods' average misses were: PBE0-D3(BJ) 10.0, r²SCAN-D4 10.1, LC-ωPBE-D3(BJ) 10.4, CCSD(T) 9.1 (on 188). Between like-charged cases that differ only in the ion or the ligand, the 2741 changes were off by 121% of their measured mean size, and 93% of the 1754 of a power of ten or more had the right sign. Within one oxidation state, the 2708 changes were off by 120% of their measured mean size, and 93% of the 1736 of a power of ten or more had the right sign. The check of ωB97M-V, whose marks were 2 powers of ten, 50% and 85%, was missed."], "members": [{"member": "1-hydroxyethane-1,1-diphosphonate, as C₂H₄O₇P₂⁴⁻", "note": "[Mg(H₂O)₆]²⁺ + C₂H₄O₇P₂⁴⁻ ⇌ [Mg(C₂H₄O₇P₂)(H₂O)₄]²⁻ + 2 H₂O.", "ωB97M-V": 25.3, "PBE0-D3(BJ)": 27.1, "r²SCAN-D4": 26.5, "LC-ωPBE-D3(BJ)": 26.7}, {"member": "ethylenediaminetetraacetate, as C₁₀H₁₂N₂O₈⁴⁻", "note": "[Mg(H₂O)₆]²⁺ + C₁₀H₁₂N₂O₈⁴⁻ ⇌ [Mg(C₁₀H₁₂N₂O₈)(H₂O)]²⁻ + 5 H₂O.", "ωB97M-V": 34.3, "PBE0-D3(BJ)": 35.5, "r²SCAN-D4": 33.4, "LC-ωPBE-D3(BJ)": 37.7}], "agreement": {"margin": 0.5, "all methods": {"on_each_member's_sign": {"agree": 2, "disagree": 0}, "on_each_pair's_order": {"agree": 1, "disagree": 0}}, "PBE0-D3(BJ) against ωB97M-V": {"on_each_member's_sign": {"agree": 2, "disagree": 0}, "on_each_pair's_order": {"agree": 1, "disagree": 0}, "mean_difference": 1.5, "mean_absolute_difference_as_percent_of_the_mean_size": 5.0, "mean_absolute_difference_in_changes_between_members_as_percent_of_their_mean_size": 6.7}, "r²SCAN-D4 against ωB97M-V": {"on_each_member's_sign": {"agree": 2, "disagree": 0}, "on_each_pair's_order": {"agree": 1, "disagree": 0}, "mean_difference": 0.15, "mean_absolute_difference_as_percent_of_the_mean_size": 3.5, "mean_absolute_difference_in_changes_between_members_as_percent_of_their_mean_size": 23.3}, "LC-ωPBE-D3(BJ) against ωB97M-V": {"on_each_member's_sign": {"agree": 2, "disagree": 0}, "on_each_pair's_order": {"agree": 1, "disagree": 0}, "mean_difference": 2.4, "mean_absolute_difference_as_percent_of_the_mean_size": 8.1, "mean_absolute_difference_in_changes_between_members_as_percent_of_their_mean_size": 22.2}}}, {"quantity": "the product's shortest bond from the centre to that ligand, in Å", "methods_and_checks": ["B3LYP-D4 in C-PCM water, with no outer waters. Each species' form was chosen by ωB97M-V, allowing for outer waters, and so needn't be its lowest without them, or in another method."], "members": [{"member": "1-hydroxyethane-1,1-diphosphonate, as C₂H₄O₇P₂⁴⁻", "note": "In [Mg(C₂H₄O₇P₂)(H₂O)₄]²⁻.", "B3LYP-D4": 2.032}, {"member": "ethylenediaminetetraacetate, as C₁₀H₁₂N₂O₈⁴⁻", "note": "In [Mg(C₁₀H₁₂N₂O₈)(H₂O)]²⁻.", "B3LYP-D4": 2.037}]}]}